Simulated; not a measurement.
{"formula": "Cu3VSe4", "space_group": "P-43m", "property": "point defect", "of": {"defect": "N on Se's site"}, "method": {"name": "r²SCAN supercell at one k-point, searched from several starting structures in PBEsol, corrected for its size, and set against HSE06's band edges", "program": "VASP 6.6.1, with our DFT code for the band edges and the permittivity, and pydefect 0.10.1 for the correction", "known_error": "Twenty-four acceptors' levels were 0.26 eV from measured ones on average, and mostly too deep; formation energies were 0.5 eV off for Schottky and Frenkel pairs, nearly all in halides, and a like calculation of neutral oxygen vacancies was 0.8 eV off."}, "notes": ["N₂ is taken as no richer than at 1000 K and 1 bar, and all else is at 0 K.", "The remaining notes are on the crystal's structure and ground state.", "r²SCAN puts Cu's and Ag's filled d levels too high, so such a compound's gap is typically 0.6 to 1.1 eV too narrow, and can close."], "caution": "Some of these results are doubtful; see the notes after them.", "values": {"host_band_gap_eV": 1.73, "stable_charges": [1, -1], "further_charges_may_be_stable": true, "transition_levels": [{"charges": "+1/-1", "above_valence_band_eV": null, "below_conduction_band_eV": null}], "formation_energy_with_fermi_level_at_valence_band_top_eV": {"+1": null, "0": 2.49, "-1": 2.77}, "formation_energy_with_fermi_level_in_mid_gap_eV": 1.9, "growth_for_these_energies": {"favours_the_defect": "most", "chemical_potentials_from_elements_at_0_K_eV": {"N": -1.03, "Se": -0.73}, "in_equilibrium_with": ["elemental Cu", "N₂ gas at 1000 K and 1 bar", "solid VN from the Materials Project"]}, "unpaired_electrons": {"+1": 2, "-1": 0}}, "structure": {"cell": {"a": 5.582}, "sites": [["Cu", "3c", 0, 0.5, 0.5], ["V", "1b", 0.5, 0.5, 0.5], ["Se", "4e", 0.2573, 0.2573, 0.2573]], "relaxed_in": "r²SCAN", "starting_structure": "a calculated one from the Materials Project"}, "ground_state": {"method": "r²SCAN", "program": "our DFT code", "energy_above_hull_meV_per_atom": 0, "magnetic_order": "none"}, "notes_on_the_results": {"notes": ["Charges from +3 to −1 were calculated, in a supercell of 48 atoms whose images lie 9.7 Å apart. There, at one mean-value k-point, away from Γ, VASP relaxed 15 defect structures with PBEsol, and then, with r²SCAN, the best at each charge that the defect held. A relaxation stops, often at its first step in the second functional, once it is predicted to gain under 4 meV more in the first or 8 meV in the second, and that gain is counted. One that runs out of steps may have up to 50 meV left. The size correction (after Kumagai and Oba) uses a static permittivity of 8.1.", "Aligned by the mean electrostatic potential, HSE06's valence-band top lies 0.46 eV below r²SCAN's, and its conduction-band bottom 0.28 eV above r²SCAN's, whose gap is 0.99 eV with the supercell's settings. Unless it is said below, a deep level stays put while those edges move, so its depth changes by that edge's shift.", "At a charge of +1 the hole has a wide orbital made of the band's own states, so that hole's energy is counted from the valence-band top, and moves with it from r²SCAN to HSE06.", "At a charge of −1, it has 1 V at 1.74 Å and 3 Cu at 2.02 Å, where Se had 1 V at 2.35 Å and 3 Cu at 2.39 Å, and lies 0.6 Å off the site. At a charge of +1, with two unpaired electrons, it has 1 V at 1.75 Å and 3 Cu at 1.99 Å, where Se had 1 V at 2.35 Å and 3 Cu at 2.39 Å, and lies 0.6 Å off the site.", "The following capture's numbers are only for information, and aren't settled, since its level may in truth be shallow. At a charge of 0 the defect can capture an electron from the conduction-band bottom, which frees 1.46 eV. The atoms then move, by 1.0 amu^½ Å in mass-weighted distance, and give 0.03 eV to phonons, so the emission peaks at 1.43 eV. They relax too little within the cell for the phonons' energy to be told from noise, but by a classical estimate the band is 0.10 eV wide at half its height at 300 K. As it came, that energy is 43 meV, for a Huang–Rhys factor of 0.8, which is only for information. The two states' parabolas cross 15.5 eV up, which is the classical barrier to capture without light. Any error in HSE06's gap passes into these energies. This capture is at the level (0/−1), 0.27 eV above the valence-band top and 1.46 eV below the conduction-band bottom. That isn't among the levels above, since the state at a charge of 0 misses being stable by 0.02 eV where it comes nearest. In that state, with one unpaired electron and 41% of the atoms' spin on four Cu, two Se and one N, it has 1 V at 1.75 Å and 3 Cu at 2.00 Å, where Se had 1 V at 2.35 Å and 3 Cu at 2.39 Å, and lies 0.6 Å off the site.", "These numbers aren't settled, and are only for information. With the Fermi level at the valence-band top, the formation energy came out at 2.19 eV at a charge of +1. Counted from the valence-band top, the runs put the level (+1/−1) at 0.29 eV.", "The energy at a charge of +1 and the levels beside it aren't settled, since they turn on whether one of its orbitals shifts with a band edge from r²SCAN to HSE06. Each charge's spin was chosen at a k-point that splits degenerate levels, and in PBEsol unless another came close there, so a higher one may be the true one. Only the nearest neighbours are listed, so longer bonds may be left out."]}, "run_times": {"this_property": ["Our DFT code, r²SCAN single point (8 atoms, 54 k-points): 7 s on 4 vCPUs (AMD EPYC).", "Our DFT code, HSE06 single point with band energies (8 atoms, 5×5×5 k-mesh, bands at 4 k-points): 63 s on 16 vCPUs (AMD EPYC).", "Our DFT code, r²SCAN single point with band energies (8 atoms, 108 k-points, bands at 4 k-points): 13 s on 4 vCPUs (Intel Xeon).", "Our DFT code, r²SCAN DFPT Γ-point phonons, permittivity and Born charges with their ground state (8 atoms, 128 k-points, further k-points of its own for the field's response): 59 s on 4 vCPUs (AMD EPYC 9R45).", "pydefect, finite-size charge corrections, 18 runs: 2 to 4 s each on 4 vCPUs, summing to 44 s.", "Its runs, timed or not, include those on the perfect crystal, and any on an element, but not those behind its hull of competing phases."]}}